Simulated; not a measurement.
{"formula": "CaY2Se2S2", "space_group": "P2/m", "property": "band gap under pressure", "method": {"name": "r²SCAN+rVV10, from cells of slightly less and more volume with the shape and atoms relaxed, at 0 K", "program": "dft", "known_error": "In our tests of r²SCAN on nine mostly stiff crystals without moments, the gap's dE/d ln V was on average 1.0 eV from the measured one and its dE/dP 7 meV per GPa, though a soft crystal's error per GPa can be many times that."}, "notes": ["The remaining notes are on the crystal's structure and ground state.", "The gap in r²SCAN+rVV10 is typically 20 to 30% too narrow, by our tests."], "structure": {"cell": {"a": 6.849, "b": 4.07, "c": 6.934, "beta": 105.11}, "sites": [["Ca", "1a", 0, 0, 0], ["Y", "1f", 0, 0.5, 0.5], ["Y", "1g", 0.5, 0, 0.5], ["Se", "2n", 0.2691, 0.5, 0.2457], ["S", "2m", 0.2228, 0, 0.7148]], "relaxed_in": "r²SCAN+rVV10", "starting_structure": "a calculated one, made by putting other elements into a structure from the Materials Project or the Crystallography Open Database and relaxing it with the learned potential PET-OMat"}, "values": {"gap_slope_with_pressure_meV_per_GPa": -33.2, "gap_slope_with_log_volume_eV": 1.64, "least_direct_gap_slope_with_log_volume_eV": 1.78, "hydrostatic_bulk_modulus_GPa": 49.4}, "ground_state": {"method": "r²SCAN+rVV10", "program": "dft", "energy_above_hull_meV_per_atom": 38, "band_gap_eV": 1.81, "magnetic_order": "none"}, "notes_on_the_results": {"notes": ["With 2% less and more volume (steps of 0.02 in ln V), and the shape and atoms relaxed, the pressure changes by +1.03 and −0.95 GPa, which is a bulk modulus of 49.4 GPa. Each 1% of volume changes a by 0.26%, b by 0.27% and c by 0.43%, and the angles too.", "The r²SCAN+rVV10 gap changes by −34 meV when squeezed and by +31 meV when stretched, so dE/d ln V is 1.64 eV and dE/dP is −33.2 meV per GPa.", "The least direct gap changes by −38 meV when squeezed and by +34 meV when stretched, so its dE/d ln V is 1.78 eV and its dE/dP is −36.0 meV per GPa."]}, "run_times": {"this_property": ["r²SCAN+rVV10 relaxation in a fixed cell, 7 runs (7 atoms, 210 k-points): from 8 s (3 steps) to 13 s (4 steps) on 16 vCPUs (AMD EPYC), summing to 75 s.", "r²SCAN+rVV10 single point with band energies, 3 runs (7 atoms, 54 k-points, bands at 72 k-points): 12 to 17 s each on 4 vCPUs (AMD EPYC), summing to 42 s.", "Together these used 23 vCPU-minutes."]}}